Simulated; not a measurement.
{"formula": "Gd5Si3", "space_group": "P6_3/mcm", "property": "relaxed structure and ground state", "method": {"name": "rev-vdW-DF2", "program": "VASP 6.6.1", "in_general": "The crystal is relaxed with density functional theory in VASP, a plane-wave PAW code, using rev-vdW-DF2, a nonlocal van der Waals functional, with spin. DFT starts from a learned potential's guess (PET-MAD or PET-OMat) where that lies near the starting structure, and from the starting structure too where the guess goes far. A few collinear magnetic orders are tried wherever a moment survives, and the relaxation keeps the starting symmetry unless such an order lowers it. All this is at 0 K, for perfectly ordered crystals, without zero-point energy, spin–orbit coupling or a Hubbard U. VASP gives the energies, forces and stresses, and our own optimiser moves the atoms and the cell, with the stress corrected for the finite cutoff."}, "values": {"volume_Å3_per_atom": 25.05, "density_g_per_cm3": 7.21, "formation_energy_eV_per_atom": -0.677, "band_gap_eV": 0.0, "magnetic_order": "ferromagnetic", "net_spin_moment_μB_per_formula_unit": 36.9, "largest_atomic_spin_moment_μB": 7.11}, "structure": {"cell": {"a": 8.532, "c": 6.358}, "sites": [["Gd", "4d", "1/3", "2/3", 0], ["Gd", "6g", 0.252, 0, 0.25], ["Si", "6g", 0.6095, 0, 0.25]], "relaxed_in": "rev-vdW-DF2", "starting_structure": "a measured one from the Crystallography Open Database", "before_relaxation": {"space_group": "P6_3/mcm", "cell": {"a": 8.513, "c": 6.421}, "sites": [["Gd", "4d", "1/3", "2/3", 0], ["Gd", "6g", 0.2424, 0, 0.25], ["Si", "6g", 0.6044, 0, 0.25]]}}, "measured": ["Measured at an unlisted temperature: a = 8.513 Å and c = 6.421 Å (Journal of Solid State Chemistry 177, 415, 2004; COD 1533596). The relaxed volume is 0.5% smaller. In the measured cell, the relaxed fractional coordinates put every atom within 0.09 Å of its measured place."], "notes_on_the_results": {"notes": ["Relaxed Gd₅Si₃: space group P6_3/mcm, 16 atoms in the primitive cell, 25.05 Å³ per atom, 7.21 g/cm³", "Neighbours: Gd1 has 6 Si at 3.08 Å and 8 Gd (2 at 3.18 and 6 at 3.62 Å). Gd2 has 5 Si (2 at 2.93, 1 at 3.05 and 2 at 3.39 Å) and 6 Gd (4 at 3.62 and 2 at 3.72 Å). Si has 9 Gd at 2.93 to 3.39 Å. The shortest Si–Si distance is 3.69 Å.", "Formation energy: −0.677 eV per atom, from hcp Gd (space group P6_3/mmc, antiferromagnetic in rev-vdW-DF2, unlike the real metal) and Si (space group Fd-3m).", "Magnetism: ferromagnetic, with a net moment of 36.90 μB per formula unit (μ₀M = 2.146 T). The moments within atomic spheres, whose radii are about 0.4 of each atom's shortest bond and so grow with it, are Gd1 7.11, Gd2 7.08, Si −0.06 μB.", "This is the lowest state found from 11 collinear starts. On the structure relaxed from parallel spins, rougher runs with fewer k-points give the states these energies in meV per Gd, by the share of pairs that are opposed: parallel, 0; half of Gd1–Gd1 at 3.18 Å, 1/4 of Gd1–Gd2 at 3.62 Å and 2/3 of Gd2–Gd2 at 3.72 Å, +19.5; all of Gd1–Gd1 at 3.18 Å, half of Gd1–Gd2 at 3.62 Å and none of Gd2–Gd2 at 3.72 Å, +22. With the full k-points, the best other state lies 19.5 meV per Gd higher. The list leaves out further states, from +23 up.", "Band gap (rev-vdW-DF2): none, so it is a metal. The density of states at the Fermi level, averaged over about 0.1 eV, is 0.81 per eV per atom. Its spin polarisation is 7%, in favour of the majority spin."]}, "run_times": {"this_calculation": ["VASP, rev-vdW-DF2 single point, 16 runs (spin-polarised): from 3.3 min (16 atoms, 3×3×3 k-mesh, light settings) to 4.9 h (32 atoms, 144 k-points) on 32 vCPUs, summing to 8.7 h.", "The learned potential PET-OMat, finite-difference Hessian to precondition DFT's relaxation, 2 runs: 9 s (16 atoms) and 21 s (32 atoms) on 4 vCPUs (AMD EPYC).", "VASP, rev-vdW-DF2 relaxation (16 atoms, 80 k-points, spin-polarised, 5 steps): 27 min on 32 vCPUs (AMD EPYC).", "VASP, rev-vdW-DF2 relaxation, unfinished (32 atoms, 24 k-points, spin-polarised): 10 h on 32 vCPUs (AMD EPYC).", "VASP, rev-vdW-DF2 single point with band energies (16 atoms, 288 k-points, bands at 64 k-points, spin-polarised): 17 min on 32 vCPUs (Intel Xeon).", "Together these used 622 vCPU-hours."]}}